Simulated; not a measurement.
{"title": "First ligand exchange, on β-Si₃N₄(10-10) with 4.5 NH₂ and 4.5 NH per nm²: HfCl₄ binds at N–H and loses Cl as HCl", "sort": "first ligand exchange", "process": "Steps of this sort occur in a precursor's half-cycle of atomic layer deposition. These molecules and this surface are one of many combinations that were calculated for comparison, and need not be a working process.", "equation": "N–H* + HfCl₄ → N–HfCl₃* + HCl", "notation": "A star marks what is bound to the surface.", "surface": "β-Si₃N₄(10-10) with 4.5 NH₂ and 4.5 NH per nm²", "molecules": ["HfCl₄, hafnium tetrachloride", "HCl, hydrogen chloride"], "series": [{"series": "on several surfaces: HfCl₄ binds at X–H and loses Cl as HCl", "what_changes": "the surface", "here": "β-Si₃N₄(10-10) with 4.5 NH₂ and 4.5 NH per nm²"}, {"series": "on β-Si₃N₄(10-10) with 4.5 NH₂ and 4.5 NH per nm²: MCl₄ binds at N–H and loses Cl as HCl", "what_changes": "the central atom M", "here": "Hf"}, {"series": "on β-Si₃N₄(10-10) with 4.5 NH₂ and 4.5 NH per nm²: HfL₄ binds at N–H and loses L as HL", "what_changes": "the ligand L", "here": "Cl"}], "method": {"slab": "The slab was cut from the bulk crystal, with six planes of Si. Its lowest layers are held at the bulk's places, and their cut bonds are capped with H. Its top was annealed with the learned potential PET-MAD-S 1.6, and r²SCAN+rVV10 then chose among several forms. The cell has r²SCAN+rVV10's own lattice constants. For this record DFT relaxed all but the 48 held atoms of the slab's 120 (Si₃₆N₅₄H₃₀), in a periodic cell of 11.56 by 11.56 Å at 98° (1.32 nm²) that is 25 Å high.", "dft": "Plane-wave PAW DFT in our DFT code, with a cutoff of 510 eV (around which the plane waves fade out), the Γ point alone, Gaussian smearing of 0.01 eV and a dipole correction. Each gas is one molecule in a box, at the same cutoff. Structures were converged on r²SCAN+rVV10's own forces, to 0.03 eV/Å unless a doubt says otherwise, by our optimiser, in which a learned potential only chooses the next point. Each energy is then a single point with a search for lower electronic states, magnetic ones included. The values in HSE06-D3(BJ), rev-vdW-DF2, RPBE and ωB97M-V are such single points on r²SCAN+rVV10's structures, and not those methods' own minima or saddles. RPBE has no dispersion term, so can put a state that dispersion binds, as it does a large adsorbed molecule, far too high.", "search": "Paths were searched with the potential PET-MAD (PET-MAD-S 1.6, learned from r²SCAN without spin), with D3(BJ) added. From 20 choices of reacting atoms it relaxed 217 poses with the bonds half made, tried to climb from 33 of them to saddles, and drove the bonds from 20 other starts, and found 36 paths, repeats included. The choices were of these sorts: at an NH₂ bonded to one Si, with that group's own hydrogen; at an NH₂ bonded to one Si, with the proton brought to an NH₂ bonded to one Si; at an NH₂ bonded to one Si, with the proton brought to an NH bonded to two Si; at an NH bonded to two Si, with that group's own hydrogen; at an NH bonded to two Si, with the proton brought to an NH bonded to two Si; at an NH bonded to two Si, with the proton brought to an NH₂ bonded to one Si; at an NH₂ bonded to one Si, with that group's own hydrogen, from a start that also touches an NH₂ bonded to one Si; at an NH bonded to two Si, with that group's own hydrogen, from a start that also touches an NH bonded to two Si. A second learned potential made 175 further searches for saddles and relaxed 200 poses of the adsorbed gas. The path that is given began as the second potential's proposal. 7 of the lowest paths were then tried in DFT. The record gives one that runs downhill from the gas if there is one, and otherwise the lowest, preferring those without side reactions. Each saddle has a negative curvature in DFT, and was followed down on both sides. A lower path, or another reaction altogether, may exist. Any barrier between the gas and the path's start wasn't searched for in DFT.", "zero_point_terms": "They are harmonic, from the vibrations of 13 atoms at and around the reacting bonds, with all the others held. Each is for r²SCAN+rVV10's own states, and needn't suit a method whose value is between others.", "warnings": "The optimiser's points go through the program's interface for dynamics, which can warn of a trajectory's energy whenever the search jumps to an unrelated structure. A real change of electronic state at a given structure shows against its single point, and is then listed as a doubt."}, "known_errors": ["This sort of step missed our check against measurements. Against 4 measured apparent activation energies, of silanes with silica's OH and of water with Al–CH₃, with zero-point terms added, r²SCAN+rVV10 was off by 0.27 eV on average (31% of their mean size), and too low in 2. On the same structures the error was 0.26 eV (30%) in HSE06-D3(BJ), 0.28 eV (33%) in rev-vdW-DF2, 0.48 eV (56%) in RPBE. Of 5 differences over 0.3 eV between those cases, r²SCAN+rVV10 had the right sign in 3, and was off by 0.45 eV (55%) on average. One reference was measured in supercritical CO₂, and one is our slope through two measured rates. No barrier of a metal precursor, or on a nitride, was checked. As a rough test of energies, one molecule's ligand exchanges in r²SCAN+rVV10 released this share of a whole cycle's measured heat, which includes the film's condensation: 72% for Al₂O₃.", "In 97 random steps of this kind, searched with one potential, a second search with twice the tries found a path more than 0.1 eV lower, or one with no barrier, in 16, where barriers averaged 0.9 eV. Three slower ones hadn't ended, and neither search can find a mechanism that wasn't among its routes.", "On our structures, mostly of non-metals, VASP's single points repeated 133 of r²SCAN+rVV10's barriers to 0.008 eV on average (1% of their mean size), and 159 reaction energies to 0.012 eV (1%). A finer k-mesh moved such values by under 0.01 eV on average (under 1%), and by 0.17 eV at most.", "Energies are electronic ones, extrapolated to no smearing, with no zero-point, thermal or entropy terms and no spin–orbit coupling. They hold for this slab and coverage, and the slab's size wasn't varied for this case."], "reacting_bonds": {"site_and_mechanism": "at an NH₂ bonded to one Si, with the proton brought to an NH₂ bonded to one Si (as the search began, since a pair that it drew together doesn't meet on the path)", "bonds_to_form": ["Hf121–N103"], "bonds_to_break": ["N103–H115", "Hf121–Cl123"], "pairs_that_the_search_drew_together": ["H115–Cl123", "H115–N104"]}, "outcome": "Two saddles were found on the path. The path's largest rise is from the path's start to the products apart.", "values": [{"quantity": "barrier", "definition": "The energy of saddle 1 less that of the path's start. It's the path's largest rise from a minimum to a later saddle. In RPBE and ωB97M-V, another of the path's saddles or minima gives a larger value, which is the one given.", "eV": {"r²SCAN+rVV10": 0.54, "HSE06-D3(BJ)": 0.47, "rev-vdW-DF2": 0.44, "RPBE": 0.62, "ωB97M-V": 0.62}, "agreement": "The slab's 4 methods with dispersion span 0.18 eV, or 33% of r²SCAN+rVV10's value.", "zero_point_term_to_add_eV": {"r²SCAN+rVV10": -0.02}}, {"quantity": "saddle's energy from the gas", "definition": "The energy of saddle 1 less that of the reactants apart. It's negative where the saddle lies below the gas's level. In RPBE and ωB97M-V, another of the path's saddles or minima gives a larger value, which is the one given.", "eV": {"r²SCAN+rVV10": -1.59, "HSE06-D3(BJ)": -1.87, "rev-vdW-DF2": -1.42, "RPBE": -0.18, "ωB97M-V": -1.65}, "agreement": "The slab's 4 methods with dispersion agree on the sign, and span 0.45 eV, or 28% of r²SCAN+rVV10's value. RPBE, without dispersion, has the same sign as r²SCAN+rVV10.", "zero_point_term_to_add_eV": {"r²SCAN+rVV10": 0.01}}, {"quantity": "reverse barrier", "definition": "The energy of saddle 1 less that of the path's end. It's the largest such rise on the way back from the path's end. In RPBE and ωB97M-V, another of the path's saddles or minima gives a larger value, which is the one given.", "eV": {"r²SCAN+rVV10": 0.35, "HSE06-D3(BJ)": 0.39, "rev-vdW-DF2": 0.39, "RPBE": 0.29, "ωB97M-V": 0.36}, "agreement": "The slab's 4 methods with dispersion span 0.04 eV, or 11% of r²SCAN+rVV10's value.", "zero_point_term_to_add_eV": {"r²SCAN+rVV10": -0.02}}, {"quantity": "largest rise", "definition": "Each method's own largest rise from one state to a later one, between the reactants and the products, among the states that it calculated. In r²SCAN+rVV10 it's from the path's start to the products apart.", "eV": {"r²SCAN+rVV10": 1.63, "HSE06-D3(BJ)": 1.6, "RPBE": 1.22, "ωB97M-V": 1.63}, "zero_point_term_to_add_eV": {"r²SCAN+rVV10": -0.19}}, {"quantity": "adsorption energy", "definition": "The energy of the path's start less that of the reactants apart. It's negative where the gas binds, before it reacts. Only places near the reacting sites were searched.", "eV": {"r²SCAN+rVV10": -2.13, "HSE06-D3(BJ)": -2.34, "rev-vdW-DF2": -1.86, "RPBE": -0.81, "ωB97M-V": -2.27}, "agreement": "The slab's 4 methods with dispersion agree on the sign, and span 0.48 eV, or 23% of r²SCAN+rVV10's value. RPBE, without dispersion, has the same sign as r²SCAN+rVV10.", "zero_point_term_to_add_eV": {"r²SCAN+rVV10": 0.03}}, {"quantity": "reaction energy", "definition": "The energy of the products apart less that of the reactants apart. It's negative where the step releases energy. The surface after was relaxed from this path's end, and may not be in its lowest form.", "eV": {"r²SCAN+rVV10": -0.5, "HSE06-D3(BJ)": -0.74, "rev-vdW-DF2": -0.42, "RPBE": 0.41, "ωB97M-V": -0.64}, "agreement": "The slab's 4 methods with dispersion agree on the sign, and span 0.32 eV, or 64% of r²SCAN+rVV10's value. RPBE, without dispersion, has the opposite sign to r²SCAN+rVV10.", "zero_point_term_to_add_eV": {"r²SCAN+rVV10": -0.16}}, {"quantity": "reaction energy to the lowest product found", "definition": "The same equation's energy, to the lowest product of a separate search over sites and conformers, which a learned potential proposed and DFT relaxed. No path to that product was calculated. This case's series take this value. Its route or site, before it relaxed: at an NH₂ bonded to one Si, with the proton brought to an NH₂ bonded to one Si. In it N103 is bonded to H113, Si79 and Hf121; N105 is bonded to H112, H117 and Si81; Hf121 is bonded to N103, N104, Cl123, Cl125 and Cl124.", "eV": {"r²SCAN+rVV10": -0.7, "HSE06-D3(BJ)": -0.97, "rev-vdW-DF2": -0.62, "RPBE": 0.3, "ωB97M-V": -0.87}, "agreement": "The slab's 4 methods with dispersion agree on the sign, and span 0.35 eV, or 50% of r²SCAN+rVV10's value. RPBE, without dispersion, has the opposite sign to r²SCAN+rVV10."}, {"quantity": "reaction energy before anything leaves", "definition": "The energy of the path's end less that of the reactants apart. At the path's end the acid is a salt, with its proton on N104, 3.5 Å from the halide.", "eV": {"r²SCAN+rVV10": -1.94, "HSE06-D3(BJ)": -2.27, "rev-vdW-DF2": -1.81, "RPBE": -0.47, "ωB97M-V": -2.01}, "agreement": "The slab's 4 methods with dispersion agree on the sign, and span 0.46 eV, or 24% of r²SCAN+rVV10's value. RPBE, without dispersion, has the same sign as r²SCAN+rVV10.", "zero_point_term_to_add_eV": {"r²SCAN+rVV10": 0.03}}, {"quantity": "desorption energy of what leaves", "definition": "The energy of the products apart less that of the path's end. It includes the surface's relaxation afterwards, and no barrier to it was searched for. At the path's end the acid is a salt, with its proton on N104, 3.5 Å from the halide.", "eV": {"HSE06-D3(BJ)": 1.52, "rev-vdW-DF2": 1.39, "RPBE": 0.88, "ωB97M-V": 1.37}, "zero_point_term_to_add_eV": {"r²SCAN+rVV10": -0.18}}], "rate_constants": {"about": "log₁₀ of rates in s⁻¹ over one saddle at one site, by harmonic transition-state theory. Each takes its method's energies, and r²SCAN+rVV10's quantum vibrations of the atoms that the zero-point terms cover, with those under 50 cm⁻¹ raised to that. The spread is that of the methods with dispersion. It isn't the whole error, since tunnelling, other paths, anharmonic motion and the other atoms' entropy are left out. None is given where a barrier is too low for the theory, or from a molecule that the method binds by under 3kT. They haven't been checked against measurements, and aren't rates of growth or etching.", "tables": [{"of": "From the path's start over saddle 1. The molecule can desorb instead, so this doesn't rank gases by how readily they react. In RPBE another saddle or minimum gives a larger rise, so there the step is probably slower. The products lie above this saddle, so the whole step can be far slower.", "rates": [{"celsius": 100, "log10_per_second": {"r²SCAN+rVV10": 5.4, "HSE06-D3(BJ)": 6.4, "rev-vdW-DF2": 6.7, "RPBE": 5.7, "ωB97M-V": 4.4}, "spread_in_decades": 2.3}, {"celsius": 200, "log10_per_second": {"r²SCAN+rVV10": 6.9, "HSE06-D3(BJ)": 7.6, "rev-vdW-DF2": 7.9, "RPBE": 7.2, "ωB97M-V": 6.1}, "spread_in_decades": 1.8}, {"celsius": 300, "log10_per_second": {"r²SCAN+rVV10": 7.9, "HSE06-D3(BJ)": 8.5, "rev-vdW-DF2": 8.7, "RPBE": 8.1, "ωB97M-V": 7.2}, "spread_in_decades": 1.5}, {"celsius": 400, "log10_per_second": {"r²SCAN+rVV10": 8.5, "HSE06-D3(BJ)": 9.0, "rev-vdW-DF2": 9.3, "RPBE": 8.7, "ωB97M-V": 8.0}, "spread_in_decades": 1.3}]}, {"of": "Backwards from the path's end over saddle 1. The molecule can desorb instead, so this doesn't rank gases by how readily they react. In RPBE another saddle or minimum gives a larger rise, so there the step is probably slower.", "rates": [{"celsius": 100, "log10_per_second": {"r²SCAN+rVV10": 7.9, "HSE06-D3(BJ)": 7.3, "rev-vdW-DF2": 7.4, "RPBE": 10.2, "ωB97M-V": 7.9}, "spread_in_decades": 0.6}, {"celsius": 200, "log10_per_second": {"r²SCAN+rVV10": 8.9, "HSE06-D3(BJ)": 8.5, "rev-vdW-DF2": 8.5, "RPBE": 10.7, "ωB97M-V": 8.9}, "spread_in_decades": 0.4}, {"celsius": 300, "log10_per_second": {"r²SCAN+rVV10": 9.6, "HSE06-D3(BJ)": 9.2, "rev-vdW-DF2": 9.2, "RPBE": 11.0, "ωB97M-V": 9.6}, "spread_in_decades": 0.4}, {"celsius": 400, "log10_per_second": {"r²SCAN+rVV10": 10.1, "HSE06-D3(BJ)": 9.7, "rev-vdW-DF2": 9.7, "RPBE": 11.3, "ωB97M-V": 10.1}, "spread_in_decades": 0.4}]}]}, "states": {"about": "All of these are r²SCAN+rVV10's, unless a key names another method. An atom's number is its place in the cell, and a bonded neighbour is any atom within about 1.3 times the sum of the covalent radii, which at a saddle can be a mere contact. Energies count from the surface before the step, with any arriving gas far away. An imaginary wavenumber is from DFT's curvature along a direction that the optimiser's model gave, so its size is a lower limit. Stiff vibrations are the harmonic ones above 1300 cm⁻¹, of the atoms around the reacting bonds alone. A slab's gap and edges are those of the whole thin slab at its k-points, surface states and underside included, so they aren't the material's own. Where a molecule has no bound empty level, its LUMO is a state of its box. The dipole is the whole cell's, and is positive where its positive end is on top.", "in_order": [{"state": "the surface before the step", "is": "a minimum", "lengths_Å": {"N103–H115": 1.01, "H115–N104": 2.89}, "stiff_vibrations_per_cm": [1594, 1606, 3446, 3454, 3557, 3559], "bonded_neighbours_Å": {"N103": "H115 1.01, H113 1.02, Si79 1.73", "N104": "H116 1.01, H114 1.02, Si80 1.73", "H115": "N103 1.01"}, "bader_charges_e": {"N103": -1.57, "N104": -1.57, "H115": 0.35}, "gap_eV": {"r²SCAN+rVV10": 4.13, "HSE06-D3(BJ)": 4.72}, "band_edges_from_the_vacuum_eV": {"r²SCAN+rVV10": {"highest_filled": -4.83, "lowest_empty": -0.71}, "HSE06-D3(BJ)": {"highest_filled": -5.48, "lowest_empty": -0.76}}, "dipole_e_Å": 0.65}, {"state": "the arriving gas", "is": "a molecule of HfCl₄", "lengths_Å": {"Hf121–Cl123": 2.3}, "bonded_neighbours_Å": {"Hf121": "Cl125 2.30, Cl122 2.30, Cl124 2.30, Cl123 2.30", "Cl123": "Hf121 2.30"}, "bader_charges_e": {"Hf121": 2.39, "Cl123": -0.6}, "homo_lumo_gap_eV": {"r²SCAN+rVV10": 5.88, "HSE06-D3(BJ)": 6.82}}, {"state": "the path's start", "is": "a minimum", "energy_eV": -2.13, "lengths_Å": {"Hf121–N103": 2.3, "N103–H115": 1.03, "Hf121–Cl123": 2.48, "H115–Cl123": 3.68, "H115–N104": 1.91}, "stiff_vibrations_per_cm": [1576, 1597, 3172, 3395, 3551, 3643], "bonded_neighbours_Å": {"N103": "H113 1.02, H115 1.03, Si79 1.77, Hf121 2.30", "N104": "H114 1.01, H116 1.01, Si80 1.73", "H115": "N103 1.03", "Hf121": "N103 2.30, N105 2.31, Cl125 2.36, Cl122 2.37, Cl124 2.42, Cl123 2.48", "Cl123": "Hf121 2.48"}, "bader_charges_e": {"N103": -1.61, "N104": -1.55, "H115": 0.45, "Hf121": 2.52, "Cl123": -0.71, "sum over the atoms from the gas": -0.21}, "gap_eV": {"r²SCAN+rVV10": 3.83, "HSE06-D3(BJ)": 4.8}, "dipole_e_Å": -0.64, "other_bonds_since_the_reactants": "N105–Hf121 formed"}, {"state": "saddle 1", "is": "a saddle", "energy_eV": -1.59, "lengths_Å": {"Hf121–N103": 2.21, "N103–H115": 1.04, "Hf121–Cl123": 3.58, "H115–Cl123": 3.72, "H115–N104": 1.86}, "angles_deg": {"H115–N103–Hf121": 109, "Cl123–Hf121–N103": 59}, "imaginary_wavenumber_per_cm": 30, "stiff_vibrations_per_cm": [1558, 1581, 2921, 3041, 3532, 3619], "bonded_neighbours_Å": {"N103": "H115 1.04, H113 1.05, Si79 1.79, Hf121 2.21", "N104": "H114 1.01, H116 1.01, Si80 1.74", "H115": "N103 1.04", "Hf121": "N103 2.21, N105 2.23, Cl125 2.33, Cl124 2.34, Cl122 2.37", "Cl123": "none"}, "bader_charges_e": {"N103": -1.68, "N104": -1.54, "H115": 0.47, "Hf121": 2.5, "Cl123": -0.79}, "gap_eV": {"r²SCAN+rVV10": 3.14, "HSE06-D3(BJ)": 4.17}, "dipole_e_Å": -0.34, "other_bonds_since_the_reactants": "N105–Hf121 formed"}, {"state": "intermediate 1", "is": "a minimum", "energy_eV": -1.88, "lengths_Å": {"Hf121–N103": 2.2, "N103–H115": 1.05, "Hf121–Cl123": 4.17, "H115–Cl123": 3.92, "H115–N104": 1.86}, "other_bonds_since_the_reactants": "N105–Hf121 formed"}, {"state": "saddle 2", "is": "a saddle", "energy_eV": -1.66, "lengths_Å": {"Hf121–N103": 2.1, "N103–H115": 1.31, "Hf121–Cl123": 4.52, "H115–Cl123": 3.62, "H115–N104": 1.3}, "angles_deg": {"H115–N103–Hf121": 117, "Cl123–Hf121–N103": 38}, "imaginary_wavenumber_per_cm": 965, "stiff_vibrations_per_cm": [1533, 1580, 1639, 2890, 3457, 3537], "bonded_neighbours_Å": {"N103": "H113 1.05, H115 1.31, Si79 1.76, Hf121 2.10", "N104": "H114 1.02, H116 1.02, H115 1.30, Si80 1.80", "H115": "N104 1.30, N103 1.31", "Hf121": "N103 2.10, N105 2.28, Cl125 2.30, Cl122 2.39, Cl124 2.41", "Cl123": "none"}, "bader_charges_e": {"N103": -1.77, "N104": -1.47, "H115": 0.51, "Hf121": 2.48, "Cl123": -0.81}, "gap_eV": {"r²SCAN+rVV10": 3.04, "HSE06-D3(BJ)": 4.06}, "dipole_e_Å": -0.07, "other_bonds_since_the_reactants": "N105–Hf121 formed"}, {"state": "the path's end", "is": "a minimum", "energy_eV": -1.94, "lengths_Å": {"Hf121–N103": 2.01, "N103–H115": 2.29, "Hf121–Cl123": 4.87, "H115–Cl123": 3.51, "H115–N104": 1.02}, "stiff_vibrations_per_cm": [1406, 1589, 1645, 2839, 2963, 3168, 3424], "bonded_neighbours_Å": {"N103": "H113 1.04, Si79 1.71, Hf121 2.01", "N104": "H115 1.02, H114 1.04, H116 1.05, Si80 1.83", "H115": "N104 1.02", "Hf121": "N103 2.01, N105 2.32, Cl125 2.31, Cl122 2.42, Cl124 2.43", "Cl123": "none"}, "bader_charges_e": {"N103": -1.81, "N104": -1.48, "H115": 0.45, "Hf121": 2.47, "Cl123": -0.8}, "gap_eV": {"r²SCAN+rVV10": 3.36, "HSE06-D3(BJ)": 4.38}, "dipole_e_Å": -0.26, "other_bonds_since_the_reactants": "N105–Hf121 formed"}, {"state": "the surface after the step", "is": "a minimum", "lengths_Å": {"Hf121–N103": 2.02}, "stiff_vibrations_per_cm": [1600, 3159, 3480, 3561], "bonded_neighbours_Å": {"N103": "H113 1.04, Si79 1.72, Hf121 2.02", "N104": "H114 1.01, H116 1.01, Si80 1.73", "Hf121": "N103 2.02, N105 2.26, Cl125 2.33, Cl122 2.41, Cl124 2.45"}, "bader_charges_e": {"N103": -1.8, "N104": -1.55, "Hf121": 2.46}, "gap_eV": {"r²SCAN+rVV10": 3.56, "HSE06-D3(BJ)": 4.56}, "band_edges_from_the_vacuum_eV": {"r²SCAN+rVV10": {"highest_filled": -5.5, "lowest_empty": -1.94}, "HSE06-D3(BJ)": {"highest_filled": -6.16, "lowest_empty": -1.6}}, "dipole_e_Å": 0.04, "other_bonds_since_the_reactants": "N105–Hf121 formed"}, {"state": "the leaving gas", "is": "a molecule of HCl", "lengths_Å": {"H115–Cl123": 1.28}, "stiff_vibrations_per_cm": [2972], "bonded_neighbours_Å": {"H115": "Cl123 1.28", "Cl123": "H115 1.28"}, "bader_charges_e": {"H115": 0.29, "Cl123": -0.29}, "homo_lumo_gap_eV": {"r²SCAN+rVV10": 7.77, "HSE06-D3(BJ)": 8.29}}]}, "structures": {"about": "Positions in Å of the reacting groups and the atoms that hold them, with the vacuum along +z. The slab is periodic in its plane, so two bonded atoms may be printed a cell apart. The minima and saddles are r²SCAN+rVV10's.", "the path's start": "Si79 1.34 9.23 12.80; Si80 3.51 7.29 12.83; N103 1.35 9.21 14.57; N104 3.24 7.08 14.52; N105 -0.88 11.04 14.58; H113 2.02 9.93 14.84; H114 2.78 6.25 14.85; H115 1.83 8.33 14.83; H116 3.88 7.43 15.22; Hf121 -0.15 9.63 16.26; Cl122 1.11 8.14 17.60; Cl123 1.39 11.53 16.61; Cl124 -1.55 7.90 15.31; Cl125 -1.84 10.54 17.64", "saddle 1": "Si79 1.33 9.24 12.77; Si80 3.51 7.30 12.83; N103 1.31 9.27 14.56; N104 3.24 7.20 14.54; N105 -0.83 11.04 14.55; H113 1.81 10.16 14.81; H114 2.94 6.31 14.91; H115 1.93 8.49 14.84; H116 3.95 7.57 15.16; Hf121 -0.34 9.45 16.02; Cl122 0.90 7.86 17.28; Cl123 1.94 12.15 15.48; Cl124 -2.23 8.19 15.49; Cl125 -0.94 10.92 17.72", "saddle 2": "Si79 1.34 9.24 12.78; Si80 3.52 7.34 12.78; N103 1.29 9.09 14.53; N104 3.24 7.42 14.55; N105 -0.80 10.93 14.58; H113 1.83 9.92 14.89; H114 3.25 6.51 15.00; H115 2.18 8.15 14.68; H116 3.96 7.98 15.01; Hf121 -0.51 8.90 15.58; Cl122 -0.24 6.52 15.59; Cl123 3.08 11.61 15.18; Cl124 -2.89 8.74 15.34; Cl125 -0.02 9.64 17.71", "the path's end": "Si79 1.34 9.23 12.82; Si80 3.51 7.35 12.74; N103 1.26 9.11 14.52; N104 3.43 7.29 14.57; N105 -0.88 10.90 14.59; H113 2.04 9.60 14.98; H114 4.03 6.49 14.87; H115 2.48 7.20 14.91; H116 3.81 8.20 14.95; Hf121 -0.44 8.85 15.58; Cl122 -0.15 6.44 15.68; Cl123 4.23 10.22 15.34; Cl124 -2.83 8.58 15.28; Cl125 0.03 9.68 17.69"}, "run_times": ["search for the step's paths with the learned potential PET-MAD and D3(BJ) (125 atoms): 7,567 s on 16 vCPUs (AMD EPYC).", "first guesses at the step's saddles with the learned potential PET-MAD and D3(BJ) (125 atoms): 712 s on 16 vCPUs (AMD EPYC).", "searches for saddles and their ends with a learned potential, and not DFT, 3 runs (125 atoms): 38 to 476 s each on one shared H100.", "turning groups about their bonds, with no energies: 3 s on 4 vCPUs (AMD EPYC).", "relaxations with a learned potential, and not DFT, 2 runs (123 to 125 atoms): 54 to 64 s each on one shared H100.", "checks of the proposed structures with the learned potential PET-MAD and D3(BJ), 2 runs (125 atoms): 176 to 808 s each on 8 vCPUs (AMD EPYC).", "r²SCAN+rVV10 relaxation in our DFT code, with the learned potential PET-MAD choosing the steps, 11 runs (120 to 125 atoms): 46 to 226 s each on 16 vCPUs (AMD EPYC, Intel Xeon).", "r²SCAN+rVV10 single point in our DFT code, with a search for lower electronic states, 16 runs (120 to 125 atoms): 60 to 119 s each on 16 vCPUs (AMD EPYC, Intel Xeon).", "r²SCAN+rVV10 relaxation of a molecule in our DFT code, with the learned potential PET-MAD choosing the steps, 2 runs (2 to 5 atoms): 16 to 39 s each on 8 vCPUs (AMD EPYC, Intel Xeon).", "r²SCAN+rVV10 single point of a molecule in our DFT code, with a search for lower electronic states, 2 runs (2 to 5 atoms): 19 to 28 s each on 8 vCPUs (AMD EPYC).", "r²SCAN+rVV10 search for saddles and their ends in our DFT code, with the learned potential PET-MAD choosing the steps (125 atoms): 2,134 s on 16 vCPUs (AMD EPYC).", "search for the lowest product with the learned potential PET-MAD and D3(BJ) (125 atoms): 792 s on 16 vCPUs (AMD EPYC).", "rev-vdW-DF2 single point in our DFT code, with a search for lower electronic states, 2 runs (120 to 123 atoms): 30 to 58 s each on 16 vCPUs (AMD EPYC).", "RPBE single point in our DFT code, with a search for lower electronic states, 2 runs (120 to 123 atoms): 31 to 32 s each on 16 vCPUs (AMD EPYC, Intel Xeon).", "HSE06-D3(BJ) single point in our DFT code, with a search for lower electronic states, 2 runs (120 to 123 atoms): 12 to 19 s each on one H200.", "ωB97M-V single point in our DFT code, with a search for lower electronic states, 2 runs (120 to 123 atoms): 22 to 27 s each on one H200.", "rev-vdW-DF2 single point of a molecule in our DFT code, with a search for lower electronic states, 2 runs (2 to 5 atoms): 19 to 20 s each on 8 vCPUs (AMD EPYC, Intel Xeon).", "RPBE single point of a molecule in our DFT code, with a search for lower electronic states, 2 runs (2 to 5 atoms): 10 to 13 s each on 8 vCPUs (AMD EPYC, Intel Xeon).", "HSE06-D3(BJ) single point of a molecule in our DFT code, with a search for lower electronic states, 2 runs (2 to 5 atoms): 16 to 24 s each on 8 vCPUs (AMD EPYC).", "ωB97M-V single point of a molecule in our DFT code, with a search for lower electronic states, 2 runs (2 to 5 atoms): 35 to 48 s each on 8 vCPUs (AMD EPYC).", "rev-vdW-DF2 single points on 5 structures in our DFT code, with a search for lower electronic states (125 atoms): 263 s on 16 vCPUs (AMD EPYC).", "RPBE single points on 5 structures in our DFT code, with a search for lower electronic states (125 atoms): 151 s on 16 vCPUs (AMD EPYC).", "HSE06-D3(BJ) single points on 5 structures in our DFT code, with a search for lower electronic states (125 atoms): 53 s on one H200.", "ωB97M-V single points on 5 structures in our DFT code, with a search for lower electronic states (125 atoms): 120 s on one H200.", "r²SCAN+rVV10 force constants by finite differences in our DFT code, 6 runs (120 to 125 atoms): 521 to 706 s each on 16 vCPUs (AMD EPYC, Intel Xeon).", "r²SCAN+rVV10 force constants by finite differences in our DFT code, 2 runs (2 to 5 atoms): 31 to 83 s each on 8 vCPUs (AMD EPYC)."]}